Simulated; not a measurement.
{"formula": "Cd2TeSe", "space_group": "I-42d", "property": "quasiparticle band gap", "method": {"name": "G₀W₀ from r²SCAN, without phonons or spin–orbit coupling, but for the values that name the coupling", "program": "dft", "known_error": "In our tests on 16 semiconductors with heavy atoms, none an oxide, G₀W₀ from r²SCAN missed the measured band gap by 0.2 eV on average without spin–orbit coupling, and by 0.13 with it."}, "notes": ["For the gap with spin–orbit coupling, each band edge is moved as the coupling moves it in r²SCAN.", "The DFT code gives the quasiparticle levels, and our own scripts extrapolate them in plane waves and k-points and interpolate them onto a denser mesh of k-points."], "values": {"band_gap_eV": 1.67, "gap_type": "direct", "valence_top_at": "Γ", "conduction_bottom_at": "Γ", "least_direct_gap_eV": 1.67, "numerical_error_eV": 0.06, "quasiparticle_weight_at_valence_top": 0.77, "quasiparticle_weight_at_conduction_bottom": 0.8, "gap_between_the_same_states_in_r²SCAN_eV": 1.08, "gap_between_the_same_states_with_bare_exchange_eV": 6.4, "band_gap_with_spin_orbit_eV": 1.49, "least_direct_gap_with_spin_orbit_eV": 1.49}, "structure": {"cell": {"a": 6.308, "c": 12.609}, "sites": [["Cd", "8d", 0.2721, 0.25, 0.125], ["Te", "4a", 0, 0, 0], ["Se", "4b", 0, 0, 0.5]], "relaxed_in": "r²SCAN+rVV10", "starting_structure": "a calculated one from the Alexandria database"}, "ground_state": {"method": "r²SCAN+rVV10", "program": "dft", "energy_above_hull_meV_per_atom": 7, "band_gap_eV": 1.04, "band_gap_with_spin_orbit_eV": 0.85, "magnetic_order": "none"}, "notes_on_the_results": {"notes": ["G₀W₀ starts from r²SCAN without rVV10, whose gap on this structure is 1.08 eV.", "On 75 k-points, with the screening and the empty bands cut off at 100 eV, G₀W₀'s gap is an unconverged 1.56 eV. Extrapolating the mesh, from 32 and 75 points, changes that by +0.04 eV. Extrapolating the basis, by runs with harder PAW files and cutoffs of up to 260 eV on a coarser mesh, and by a remainder that is fitted to higher cutoffs in small cells, changes it by +0.07 eV. The numerical error is about ±0.06 eV, mostly from the basis."]}, "run_times": {"this_property": ["G₀W₀@r²SCAN quasiparticle energies with their ground state, 3 runs (8 atoms): from 23 s (32 k-points, 642 bands, 100 eV screening cutoff) to 58 s (4 k-points, 2,460 bands, 260 eV screening cutoff) on 16 vCPUs (AMD EPYC), summing to 2.1 min.", "G₀W₀@r²SCAN quasiparticle energies with their ground state, 3 runs (8 atoms, 4 k-points): from 13 s (642 bands, 100 eV screening cutoff) to 48 s (685 bands, 105 eV screening cutoff) on 4 vCPUs, summing to 1.8 min.", "r²SCAN+rVV10 single point with band energies (8 atoms, 36 k-points, bands at 10 k-points): 11 s on 4 vCPUs (AMD EPYC).", "r²SCAN single point, 2 runs (8 atoms): 8 s (36 k-points) and 12 s (147 k-points) on 4 vCPUs (AMD EPYC).", "r²SCAN single point with band energies, 2 runs (8 atoms, 36 k-points): 9 s (bands at 3 k-points) and 13 s (bands at 39 k-points) on 4 vCPUs (AMD EPYC).", "r²SCAN+SOC single point with band energies (8 atoms, 36 k-points, with a search for the band edges over many further k-points): 15 s on 16 vCPUs (AMD EPYC).", "Together these used 48 vCPU-minutes."]}}